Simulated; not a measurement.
{"formula": "Cu2MgSiSe2S2", "space_group": "Fmm2", "property": "point defect", "of": {"defect": "Ho on Cu's site"}, "method": {"name": "r²SCAN supercell at one k-point, searched from several starting structures in PBEsol, corrected for its size, and set against HSE06's band edges, with the 4f electrons of Ho held in the core, as many as Ho³⁺ has", "program": "VASP 6.6.1, with our DFT code for the band edges and the permittivity, and pydefect 0.10.1 for the correction", "known_error": "This sort of defect wasn't checked systematically, but donors' levels deeper than 0.1 eV were 0.4 eV from measured ones on average, and anion vacancies' 0.6 eV; any level at which the 4f shell of Ho gains or loses an electron is missing, and so is any charge that needs one; formation energies were 0.5 eV off for Schottky and Frenkel pairs, nearly all in halides, and a like calculation of neutral oxygen vacancies was 0.8 eV off."}, "notes": ["Charges from +2 to −4 were calculated, in a supercell of 48 atoms whose images lie 10.2 Å apart. There, at one mean-value k-point, away from Γ, VASP relaxed 23 defect structures with PBEsol, and then, with r²SCAN, the best at each charge that the defect held. A relaxation stops, often at its first step in the second functional, once it is predicted to gain under 4 meV more in the first or 8 meV in the second, and that gain is counted. One that runs out of steps may have up to 50 meV left. The size correction (after Kumagai and Oba) uses a static permittivity of 8.5 to 8.9 by axis.", "Only the nearest neighbours are listed, so longer bonds may be left out.", "The remaining notes are on the crystal's structure and ground state.", "r²SCAN puts Cu's and Ag's filled d levels too high, so such a compound's gap is typically 0.6 to 1.1 eV too narrow, and can close."], "caution": "Some of these results are doubtful; see the notes after them.", "structure": {"cell": {"a": 7.811, "b": 7.832, "c": 10.548}, "sites": [["Cu", "8b", 0.25, 0.25, 0], ["Mg", "4a", 0, 0, 0.2234], ["Si", "4a", 0, 0, 0.7328], ["Se", "8c", 0, 0.2318, 0.864], ["S", "8d", 0.2214, 0, 0.6101]], "relaxed_in": "r²SCAN", "starting_structure": "a calculated one from the Open Quantum Materials Database"}, "values": {"stable_charges": null, "transition_levels": null, "formation_energy_with_fermi_level_at_valence_band_top_eV": null, "formation_energy_with_fermi_level_in_mid_gap_eV": null}, "ground_state": {"method": "r²SCAN", "program": "our DFT code", "energy_above_hull_meV_per_atom": 25, "magnetic_order": "none"}, "notes_on_the_results": {"notes": ["The band edges are HSE06's, by our DFT code, 2.4 eV apart. Aligned by the mean electrostatic potential, HSE06's valence-band top lies 0.67 eV below r²SCAN's, and its conduction-band bottom 0.07 eV above r²SCAN's, whose gap is 1.67 eV with the supercell's settings. Unless it is said below, a deep level stays put while those edges move, so its depth changes by that edge's shift.", "The defect's levels aren't settled, since at a charge of −4 the whole cell rearranged. Started from the same rearrangement, the perfect supercell gains nothing that matters in PBEsol, so the rearrangement is the defect's own, and reaches too far for this cell.", "The study goes on without counting those runs of the defect, so none of the numbers below is settled. That leaves no calculated state at a charge of −4, though one there may be stable. It may lie far lower, so any formation energy below may be far too high, and any charge beyond those that were calculated is a guess. As the Fermi level rises through the gap, the defect's charge goes from +2 to 0, then −2. (+2/0) lies 1.50 eV above the valence-band top and 0.91 eV below the conduction-band bottom. It takes more than one electron at once, but there the charge +1 lies 0.10 eV higher, so near that a negative U isn't shown. (0/−2) lies 1.92 eV above the valence-band top and 0.49 eV below the conduction-band bottom. It takes more than one electron at once (negative U), and there the charge −1 lies 0.12 eV higher.", "At a charge of +2, it has 2 S at 2.57 Å and 2 Se at 2.65 Å, where Cu had 2 S at 2.29 Å and 2 Se at 2.43 Å. At a charge of 0, it has 2 S at 2.59 to 2.84 Å, 3 Se at 2.67 to 2.80 Å and 1 Cu at 2.99 Å, where Cu had 2 S at 2.29 Å and 2 Se at 2.43 Å, and lies 1.2 Å off the site, and 2 Mg atoms have moved 0.7 to 1.0 Å away from the defect's site. At a charge of −2, it has 2 S at 2.46 to 2.81 Å, 3 Se at 2.80 to 2.94 Å and 1 Si at 2.87 Å, where Cu had 2 S at 2.29 Å and 2 Se at 2.43 Å, and lies 1.0 Å off the site, and one S atom has moved 1.4 Å off its site.", "Formation energy, not settled: 3.56 eV with the Fermi level in mid-gap (1.15 eV at the valence-band top and 3.16 eV at the conduction-band bottom), under the conditions of growth that favour the defect most, with chemical potentials, counted from the elements at 0 K, of −4.56 eV for Ho and 0.00 eV for Cu, in equilibrium with elemental Cu, solid Cu₃SiSe₄ from OQMD, solid Cu₄Si from our own calculations and solid Ho₂Se₃ from the Materials Project. These energies put the crystal 25 meV per atom above its competing phases of other formulas, which is within the functional's error, so it is taken as level with them, which narrows the chemical potentials' range or fixes them.", "At a charge of 0 the defect can capture a hole from the valence-band top, which frees 1.40 eV. Its luminescence isn't settled, since its levels aren't, so these numbers are only for information. The atoms then move, by 20.5 amu^½ Å in mass-weighted distance, and give 0.87 eV to phonons, so the emission peaks at 0.53 eV. By the forces that set off that motion, the phonons' mean energy is 14 meV, and so the Huang–Rhys factor is 60. That makes the band 0.26 eV wide at half its height in the cold, and 0.50 eV at 300 K. The two states' parabolas cross 0.08 eV up, which is the classical barrier to capture without light. Any error in HSE06's gap passes into these energies. This capture is at the level (+1/0), 1.40 eV above the valence-band top and 1.01 eV below the conduction-band bottom. That isn't among the levels above, since the state at a charge of +1 misses being stable by 0.10 eV where it comes nearest. In that state, with one unpaired electron and 54% of the atoms' spin on one Ho, it has 2 S at 2.59 Å and 2 Se at 2.70 to 2.79 Å, where Cu had 2 S at 2.29 Å and 2 Se at 2.43 Å, and lies 0.3 Å off the site.", "At a charge of −2 and −4 at least one starting structure didn't settle, or rearranged the whole cell, and is left out. The 4f electrons of Ho are held in the core, so any band edge, level or trapping that they would bring is left out.", "These further numbers aren't settled. A state at a charge of −4 isn't counted, since the whole cell rearranged. If it is counted, then by r²SCAN's own states, at +2, +1, 0, −1, −2, −3 and −4, the uncounted state at a charge of −4 misses being stable by 0.82 eV."]}, "run_times": {"this_property": ["Our DFT code, r²SCAN single point (8 atoms, 4×4×4 k-mesh): 8 s on 4 vCPUs (AMD EPYC).", "Our DFT code, HSE06 single point with band energies (8 atoms, 4×4×4 k-mesh, bands at 3 k-points): 46 s on 16 vCPUs (AMD EPYC).", "Our DFT code, r²SCAN single point with band energies (8 atoms, 128 k-points, bands at 4 k-points): 9 s on 4 vCPUs (AMD EPYC).", "Our DFT code, r²SCAN DFPT Γ-point phonons, permittivity and Born charges with their ground state (8 atoms, 96 k-points, further k-points of its own for the field's response): 42 s on 16 vCPUs (AMD EPYC).", "pydefect, finite-size charge corrections, 27 runs: 2 to 3 s each on 4 vCPUs (AMD EPYC), summing to 71 s.", "Its runs, timed or not, include those on the perfect crystal, and any on an element, but not those behind its hull of competing phases."]}}